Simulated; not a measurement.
{"formula": "RbPCl6", "space_group": "C2/c", "property": "refractive index and optical absorption", "method": {"name": "r²SCAN+rVV10 by independent particles, moved to HSE06's gap, without excitons, local fields, phonons or spin–orbit coupling", "program": "dft", "known_error": "In our tests on 54 crystals with direct gaps over 1.2 eV, it missed the refractive index measured below the gap by 3% on average, while Abbe numbers were about a quarter too high, and absorption near the edge was often only half the measured."}, "notes": ["The onsets share the error of HSE06's gap. In our tests on 150 semiconductors to which it gave 1 to 4 eV, HSE06 missed the measured gap by 0.3 eV on average, and was up to about 1 eV too narrow in ionic ones.", "The remaining notes are on the crystal's structure and ground state.", "The gap of a halide in r²SCAN+rVV10 is typically 25 to 35% too narrow, by our tests."], "structure": {"cell": {"a": 11.453, "b": 6.076, "c": 11.592, "beta": 102.28}, "sites": [["Rb", "4e", 0, 0.1158, 0.25], ["P", "4c", 0.25, 0.25, 0], ["Cl", "8f", 0.0831, 0.3748, 0.8955], ["Cl", "8f", 0.1583, 0.0393, 0.54], ["Cl", "8f", 0.2136, 0.4129, 0.1545]], "relaxed_in": "r²SCAN+rVV10", "starting_structure": "a guess, made by putting other elements into another crystal's structure, and relaxing or resizing it with learned potentials"}, "values": {"refractive_index_at_long_wavelengths": 1.83, "electronic_permittivity": 3.36, "refractive_index_at_589_nm": 1.88, "refractive_index_at_589_nm_by_polarisation": {"along b": 1.87, "at 17° from c": 1.87, "at 29° from a": 1.89}, "birefringence_at_long_wavelengths": 0.015, "birefringence_at_589_nm": 0.02, "abbe_number": 26, "onset_of_direct_absorption_at_1_per_μm_eV": 3.5, "onset_above_band_gap_eV": 0.18, "onset_of_direct_absorption_at_10_per_μm_eV": 4.23, "direct_absorption_at_589_nm_per_μm": 0, "efficiency_of_an_ideal_solar_cell_0.5_μm_thick_by_direct_absorption_percent": 1.2}, "ground_state": {"method": "r²SCAN+rVV10", "program": "dft", "energy_above_hull_meV_per_atom": 0, "magnetic_order": "none"}, "notes_on_the_results": {"notes": ["Every transition is moved up by 0.98 eV, which makes the least direct gap 3.32 eV, as in HSE06. That is also its band gap.", "The transition across r²SCAN+rVV10's least direct gap, at Γ, is forbidden or nearly so: its Kane energy 2|p|²/m is under 0.01 eV. No transition at that point up to 3.0 eV higher has a mean Kane energy of 1 eV.", "The polarisations' onsets lie close together: their spread, from where one reaches 1 per μm to where all do, is 0.07 eV.", "Up to 10 eV, the mean ε₂, smoothed by 0.1 eV, has peaks of 1.4 at 4.4 eV, 0.23 at 5.6 eV and 9.9 at 8.8 eV."]}, "run_times": {"this_property": ["HSE06 single point with band energies (16 atoms, 24 k-points, bands at 6 k-points): 32 s on 16 vCPUs (Intel Xeon).", "r²SCAN+rVV10 single point with independent-particle optics (16 atoms, 50 k-points, 129 bands, k·p interpolation between the k-points): 1.7 min on 4 vCPUs (Intel Xeon).", "r²SCAN+rVV10 single point with independent-particle optics (16 atoms, 50 k-points, 1 k-point for the optics, 28 empty bands): 59 s on 4 vCPUs (Intel Xeon).", "Together these used 19 vCPU-minutes."]}}